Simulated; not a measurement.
{"material": "amorphous Zn₀.₇Hf₀.₃O₁.₃ on 4H-SiC", "family": "amorphous insulators on GaN and silicon carbide", "design": {"channel": "4H-SiC", "host": "Zn", "guest": "Hf", "share": 0.3, "nitrogen": 0}, "what": "one periodic stack of amorphous Zn₀.₇Hf₀.₃O₁.₃ and 4H-SiC(0001), with two interfaces", "formula": "Hf15Zn35C120H24O77Si120", "method": "Quenched from the melt with the learned potential PET-MAD, and partly relaxed in r²SCAN with the channel's inner planes held. The barriers use this stack's line-up, HSE06 edges for the channel, and dielectric-dependent PBE0 edges for the vibrating glass. The channel is two mirrored halves, whose backs are capped with hydrogen and face each other across a gap.", "check_against_measurements": {"summary": "Barriers for holes were compared with 18 photoemission values from three groups, mostly of simple oxides on GaN. A change of insulator within one group's values was 0.63 eV off, against 1.03 eV for predicting no change, but among the metal oxides alone it was hardly better than predicting no change. Barriers for electrons failed the same check (1.6 eV off, no better than no change), and oxynitrides, the interface's own dipole and the other properties are unchecked.", "properties": {"barrier for holes": {"bar": "missed, with an error in a change of 0.63 eV, where 0.5 was allowed and predicting no change gives 1.03", "least_change_taken_as_resolved": "0.65 eV"}}, "failed": {"barrier for electrons": "an error in a change of 1.63 eV, against a bar of 0.50 and 1.60 for predicting no change"}}, "known_limit": "Against 12 measured cases on GaN and SiC, ten of this method's conduction edges were within about 0.8 eV, as often high as low. MgO's was about 3 eV too low, and that of an oxide of Al and Ti 1.5 eV too high. So a change in the barrier for electrons between insulators was no better than predicting none.", "caveats": ["By our own rule, a cell is partly crystallised if its cations' strongest Bragg peak is over half a perfect crystal's. Glassy ones have 0.15 to 0.4 of it, and some lie between.", "The hybrid's gaps of these glasses can miss those of real films by about 2 eV either way. Silica's is 9.9 eV against a measured 8.9 (Afanas'ev and Stesmans, 2000), and MgO's barriers on GaN are 2.3 eV for holes and 0.1 for electrons, against a measured 1.2 and 2.8 (Supardan and colleagues, 2019)."], "quench_ps": 13.8, "partly_crystallised": false, "strongest_bragg_peak_of_the_cations": 0.31, "barriers_ev": {"electrons": -0.707, "holes": 1.841}, "r2scan_gap_at_one_k_point_ev": 2.29, "largest_force_left_ev_angstrom": 0.101, "structure_from_learned_potential": {"lattice_angstrom": [[9.228, 5.328, 0.0], [-9.228, 5.328, 0.0], [0.0, 0.0, 46.079]], "sites_fractional": [["Si", 0.0028, 0.499, 0.595], ["Si", 0.1664, 0.8314, 0.5956], ["Si", 0.0021, 0.9988, 0.5946], ["Si", 0.1676, 0.3315, 0.595], ["Si", 0.334, 0.6645, 0.5945], ["Si", 0.3354, 0.1656, 0.5948], ["Si", 0.5017, 0.4989, 0.5945], ["Si", 0.6698, 0.8327, 0.5937], ["Si", 0.5004, 0.9977, 0.5962], ["Si", 0.6679, 0.3321, 0.5947], ["Si", 0.8351, 0.6661, 0.5947], ["Si", 0.8344, 0.1657, 0.5948], ["C", 0.1681, 0.6659, 0.5816], ["C", 0.3331, 0.9979, 0.5817], ["C", 0.168, 0.1663, 0.5813], ["C", 0.334, 0.498, 0.5812], ["C", 0.5009, 0.8309, 0.5814], ["C", 0.5015, 0.3328, 0.5812], ["C", 0.6683, 0.6649, 0.5808], ["C", 0.8354, 0.9999, 0.5811], ["C", 0.6674, 0.1652, 0.5815], ["C", 0.8365, 0.4999, 0.5815], ["C", 0.0008, 0.8321, 0.5811], ["C", 0.0022, 0.3331, 0.5813], ["Si", 0.1669, 0.6667, 0.5403], ["Si", 0.3332, 0.9996, 0.5406], ["Si", 0.1667, 0.1666, 0.5402], ["Si", 0.3333, 0.4995, 0.5401], ["Si", 0.4999, 0.833, 0.5403], ["Si", 0.5002, 0.3331, 0.5402], ["Si", 0.6669, 0.6662, 0.54], ["Si", 0.8336, 0.0001, 0.5401], ["Si", 0.6665, 0.1662, 0.5405], ["Si", 0.8341, 0.5001, 0.5403], ["Si", 0.0001, 0.8332, 0.5402], ["Si", 0.0003, 0.3334, 0.5402], ["C", 0.1667, 0.5, 0.5265], ["C", 0.3333, 0.8333, 0.5265], ["C", 0.1667, 1.0, 0.5265], ["C", 0.3333, 0.3333, 0.5265], ["C", 0.5, 0.6667, 0.5265], ["C", 0.5, 0.1667, 0.5265], ["C", 0.6667, 0.5, 0.5265], ["C", 0.8333, 0.8333, 0.5265], ["C", 0.6667, 1.0, 0.5265], ["C", 0.8333, 0.3333, 0.5265], ["C", 0.0, 0.6667, 0.5265], ["C", 0.0, 0.1667, 0.5265], ["Si", 0.1667, 0.5, 0.4854], ["Si", 0.3333, 0.8333, 0.4854], ["Si", 0.1667, 1.0, 0.4854], ["Si", 0.3333, 0.3333, 0.4854], ["Si", 0.5, 0.6667, 0.4854], ["Si", 0.5, 0.1667, 0.4854], ["Si", 0.6667, 0.5, 0.4854], ["Si", 0.8333, 0.8333, 0.4854], ["Si", 0.6667, 1.0, 0.4854], ["Si", 0.8333, 0.3333, 0.4854], ["Si", 0.0, 0.6667, 0.4854], ["Si", 0.0, 0.1667, 0.4854], ["C", 0.1667, 0.6667, 0.4717], ["C", 0.3333, 0.0, 0.4717], ["C", 0.1667, 0.1667, 0.4717], ["C", 0.3333, 0.5, 0.4717], ["C", 0.5, 0.8333, 0.4717], ["C", 0.5, 0.3333, 0.4717], ["C", 0.6667, 0.6667, 0.4717], ["C", 0.8333, 0.0, 0.4717], ["C", 0.6667, 0.1667, 0.4717], ["C", 0.8333, 0.5, 0.4717], ["C", 0.0, 0.8333, 0.4717], ["C", 0.0, 0.3333, 0.4717], ["Si", 0.1667, 0.6667, 0.4308], ["Si", 0.3333, 0.0, 0.4308], ["Si", 0.1667, 0.1667, 0.4308], ["Si", 0.3333, 0.5, 0.4308], ["Si", 0.5, 0.8333, 0.4308], ["Si", 0.5, 0.3333, 0.4308], ["Si", 0.6667, 0.6667, 0.4308], ["Si", 0.8333, 0.0, 0.4308], ["Si", 0.6667, 0.1667, 0.4308], ["Si", 0.8333, 0.5, 0.4308], ["Si", 0.0, 0.8333, 0.4308], ["Si", 0.0, 0.3333, 0.4308], ["C", 1.0, 0.5, 0.4173], ["C", 0.1667, 0.8333, 0.4173], ["C", 0.0, 0.0, 0.4173], ["C", 0.1667, 0.3333, 0.4173], ["C", 0.3333, 0.6667, 0.4173], ["C", 0.3333, 0.1667, 0.4173], ["C", 0.5, 0.5, 0.4173], ["C", 0.6667, 0.8333, 0.4173], ["C", 0.5, 1.0, 0.4173], ["C", 0.6667, 0.3333, 0.4173], ["C", 0.8333, 0.6667, 0.4173], ["C", 0.8333, 0.1667, 0.4173], ["Si", 1.0, 0.5, 0.3762], ["Si", 0.1667, 0.8333, 0.3762], ["Si", 0.0, 0.0, 0.3762], ["Si", 0.1667, 0.3333, 0.3762], ["Si", 0.3333, 0.6667, 0.3762], ["Si", 0.3333, 0.1667, 0.3762], ["Si", 0.5, 0.5, 0.3762], ["Si", 0.6667, 0.8333, 0.3762], ["Si", 0.5, 1.0, 0.3762], ["Si", 0.6667, 0.3333, 0.3762], ["Si", 0.8333, 0.6667, 0.3762], ["Si", 0.8333, 0.1667, 0.3762], ["C", 0.1667, 0.6667, 0.3625], ["C", 0.3333, 0.0, 0.3625], ["C", 0.1667, 0.1667, 0.3625], ["C", 0.3333, 0.5, 0.3625], ["C", 0.5, 0.8333, 0.3625], ["C", 0.5, 0.3333, 0.3625], ["C", 0.6667, 0.6667, 0.3625], ["C", 0.8333, 0.0, 0.3625], ["C", 0.6667, 0.1667, 0.3625], ["C", 0.8333, 0.5, 0.3625], ["C", 0.0, 0.8333, 0.3625], ["C", 0.0, 0.3333, 0.3625], ["H", 0.1667, 0.6667, 0.3392], ["H", 0.3333, 0.0, 0.3392], ["H", 0.1667, 0.1667, 0.3392], ["H", 0.3333, 0.5, 0.3392], ["H", 0.5, 0.8333, 0.3392], ["H", 0.5, 0.3333, 0.3392], ["H", 0.6667, 0.6667, 0.3392], ["H", 0.8333, 0.0, 0.3392], ["H", 0.6667, 0.1667, 0.3392], ["H", 0.8333, 0.5, 0.3392], ["H", 0.0, 0.8333, 0.3392], ["H", 0.0, 0.3333, 0.3392], ["Si", 0.0024, 0.504, 0.0008], ["Si", 0.168, 0.8356, 0.9996], ["Si", 0.0027, 0.0041, 0.9982], ["Si", 0.1676, 0.3392, 0.9999], ["Si", 0.3381, 0.674, 0.9999], ["Si", 0.3361, 0.1724, 0.9995], ["Si", 0.5035, 0.506, 0.0], ["Si", 0.6713, 0.8403, 0.001], ["Si", 0.505, 0.0047, 0.9997], ["Si", 0.6689, 0.3365, 0.0002], ["Si", 0.8335, 0.6682, 0.9992], ["Si", 0.8379, 0.173, 0.999], ["C", 0.1692, 0.6709, 0.0137], ["C", 0.3355, 0.0043, 0.0126], ["C", 0.1688, 0.1711, 0.0127], ["C", 0.3358, 0.5045, 0.0132], ["C", 0.5037, 0.8387, 0.014], ["C", 0.5016, 0.3374, 0.0133], ["C", 0.6692, 0.6707, 0.0138], ["C", 0.8387, 0.0065, 0.013], ["C", 0.6701, 0.1705, 0.0135], ["C", 0.8349, 0.5033, 0.0135], ["C", 0.0009, 0.8361, 0.0126], ["C", 0.0025, 0.3377, 0.014], ["Si", 0.1671, 0.6675, 0.0546], ["Si", 0.3336, 0.0008, 0.0542], ["Si", 0.1669, 0.1672, 0.0542], ["Si", 0.3337, 0.5007, 0.0544], ["Si", 0.5005, 0.8343, 0.0547], ["Si", 0.5, 0.3338, 0.0545], ["Si", 0.6671, 0.6671, 0.0547], ["Si", 0.8347, 0.0014, 0.0543], ["Si", 0.6674, 0.1672, 0.0545], ["Si", 0.8335, 0.5006, 0.0546], ["Si", 0.9999, 0.8338, 0.0541], ["Si", 0.0003, 0.3338, 0.0547], ["C", 0.1667, 0.5, 0.0682], ["C", 0.3333, 0.8333, 0.0682], ["C", 0.1667, 1.0, 0.0682], ["C", 0.3333, 0.3333, 0.0682], ["C", 0.5, 0.6667, 0.0682], ["C", 0.5, 0.1667, 0.0682], ["C", 0.6667, 0.5, 0.0682], ["C", 0.8333, 0.8333, 0.0682], ["C", 0.6667, 1.0, 0.0682], ["C", 0.8333, 0.3333, 0.0682], ["C", 0.0, 0.6667, 0.0682], ["C", 0.0, 0.1667, 0.0682], ["Si", 0.1667, 0.5, 0.1093], ["Si", 0.3333, 0.8333, 0.1093], ["Si", 0.1667, 1.0, 0.1093], ["Si", 0.3333, 0.3333, 0.1093], ["Si", 0.5, 0.6667, 0.1093], ["Si", 0.5, 0.1667, 0.1093], ["Si", 0.6667, 0.5, 0.1093], ["Si", 0.8333, 0.8333, 0.1093], ["Si", 0.6667, 1.0, 0.1093], ["Si", 0.8333, 0.3333, 0.1093], ["Si", 0.0, 0.6667, 0.1093], ["Si", 0.0, 0.1667, 0.1093], ["C", 0.1667, 0.6667, 0.123], ["C", 0.3333, 0.0, 0.123], ["C", 0.1667, 0.1667, 0.123], ["C", 0.3333, 0.5, 0.123], ["C", 0.5, 0.8333, 0.123], ["C", 0.5, 0.3333, 0.123], ["C", 0.6667, 0.6667, 0.123], ["C", 0.8333, 0.0, 0.123], ["C", 0.6667, 0.1667, 0.123], ["C", 0.8333, 0.5, 0.123], ["C", 0.0, 0.8333, 0.123], ["C", 0.0, 0.3333, 0.123], ["Si", 0.1667, 0.6667, 0.1639], ["Si", 0.3333, 0.0, 0.1639], ["Si", 0.1667, 0.1667, 0.1639], ["Si", 0.3333, 0.5, 0.1639], ["Si", 0.5, 0.8333, 0.1639], ["Si", 0.5, 0.3333, 0.1639], ["Si", 0.6667, 0.6667, 0.1639], ["Si", 0.8333, 0.0, 0.1639], ["Si", 0.6667, 0.1667, 0.1639], ["Si", 0.8333, 0.5, 0.1639], ["Si", 0.0, 0.8333, 0.1639], ["Si", 0.0, 0.3333, 0.1639], ["C", 1.0, 0.5, 0.1775], ["C", 0.1667, 0.8333, 0.1775], ["C", 0.0, 0.0, 0.1775], ["C", 0.1667, 0.3333, 0.1775], ["C", 0.3333, 0.6667, 0.1775], ["C", 0.3333, 0.1667, 0.1775], ["C", 0.5, 0.5, 0.1775], ["C", 0.6667, 0.8333, 0.1775], ["C", 0.5, 1.0, 0.1775], ["C", 0.6667, 0.3333, 0.1775], ["C", 0.8333, 0.6667, 0.1775], ["C", 0.8333, 0.1667, 0.1775], ["Si", 1.0, 0.5, 0.2186], ["Si", 0.1667, 0.8333, 0.2186], ["Si", 0.0, 0.0, 0.2186], ["Si", 0.1667, 0.3333, 0.2186], ["Si", 0.3333, 0.6667, 0.2186], ["Si", 0.3333, 0.1667, 0.2186], ["Si", 0.5, 0.5, 0.2186], ["Si", 0.6667, 0.8333, 0.2186], ["Si", 0.5, 1.0, 0.2186], ["Si", 0.6667, 0.3333, 0.2186], ["Si", 0.8333, 0.6667, 0.2186], ["Si", 0.8333, 0.1667, 0.2186], ["C", 0.1667, 0.6667, 0.2323], ["C", 0.3333, 0.0, 0.2323], ["C", 0.1667, 0.1667, 0.2323], ["C", 0.3333, 0.5, 0.2323], ["C", 0.5, 0.8333, 0.2323], ["C", 0.5, 0.3333, 0.2323], ["C", 0.6667, 0.6667, 0.2323], ["C", 0.8333, 0.0, 0.2323], ["C", 0.6667, 0.1667, 0.2323], ["C", 0.8333, 0.5, 0.2323], ["C", 0.0, 0.8333, 0.2323], ["C", 0.0, 0.3333, 0.2323], ["H", 0.1667, 0.6667, 0.2555], ["H", 0.3333, 0.0, 0.2555], ["H", 0.1667, 0.1667, 0.2555], ["H", 0.3333, 0.5, 0.2555], ["H", 0.5, 0.8333, 0.2555], ["H", 0.5, 0.3333, 0.2555], ["H", 0.6667, 0.6667, 0.2555], ["H", 0.8333, 0.0, 0.2555], ["H", 0.6667, 0.1667, 0.2555], ["H", 0.8333, 0.5, 0.2555], ["H", 0.0, 0.8333, 0.2555], ["H", 0.0, 0.3333, 0.2555], ["O", 0.1846, 0.1294, 0.6824], ["O", 0.5128, 0.2913, 0.8032], ["O", 0.3394, 0.1795, 0.9628], ["Zn", 0.668, 0.4924, 0.6537], ["O", 0.519, 0.0726, 0.8545], ["O", 0.373, 0.9167, 0.9101], ["Zn", 0.0385, 0.6342, 0.7749], ["Zn", 0.3319, 0.3553, 0.9448], ["O", 0.4957, 0.9864, 0.6304], ["Hf", 0.6849, 0.335, 0.7102], ["Hf", 0.1058, 0.4133, 0.8171], ["O", 0.6475, 0.652, 0.6809], ["Hf", 0.1014, 0.7016, 0.8327], ["O", 0.3335, 0.9727, 0.6875], ["O", 0.9937, 0.8094, 0.6848], ["O", 0.7118, 0.0132, 0.7376], ["Zn", 0.5665, 0.1599, 0.8182], ["O", 0.4963, 0.2282, 0.9051], ["O", 0.6129, 0.5553, 0.8548], ["O", 0.015, 0.0056, 0.9627], ["Hf", 0.0176, 0.9869, 0.71], ["O", 0.6652, 0.335, 0.9648], ["O", 0.0528, 0.7905, 0.7993], ["Hf", 0.1732, 0.2971, 0.7588], ["O", 0.8451, 0.1726, 0.6301], ["O", 0.0076, 0.3298, 0.6832], ["O", 0.1587, 0.5447, 0.9135], ["O", 0.9968, 0.2708, 0.7841], ["O", 0.506, 0.5126, 0.9639], ["Zn", 0.8107, 0.3081, 0.6527], ["O", 0.1671, 0.8323, 0.9636], ["Zn", 0.9546, 0.0193, 0.9233], ["O", 0.799, 0.8525, 0.848], ["O", 0.3341, 0.1677, 0.6302], ["O", 0.524, 0.8344, 0.6849], ["Zn", 0.849, 0.8359, 0.6545], ["Zn", 0.1587, 0.2177, 0.8797], ["Zn", 0.9888, 0.1499, 0.6533], ["O", 0.6787, 0.5454, 0.9089], ["O", 0.8341, 0.6661, 0.6308], ["O", 0.6741, 0.8244, 0.6294], ["Zn", 0.083, 0.9571, 0.7779], ["O", 0.8992, 0.9578, 0.7899], ["Hf", 0.1656, 0.4936, 0.661], ["Hf", 0.3421, 0.0384, 0.883], ["O", 0.1674, 0.3327, 0.6315], ["O", 0.6754, 0.8436, 0.9658], ["O", 0.8365, 0.8218, 0.7337], ["Hf", 0.3696, 0.6523, 0.7709], ["O", 0.5623, 0.7325, 0.7932], ["Zn", 0.732, 0.7895, 0.7702], ["O", 0.3659, 0.8265, 0.7483], ["Zn", 0.4416, 0.2502, 0.7655], ["O", 0.8308, 0.8273, 0.9112], ["Zn", 0.4497, 0.8743, 0.8563], ["Zn", 0.1764, 0.6755, 0.9442], ["O", 0.0159, 0.2058, 0.908], ["Hf", 0.5013, 0.5057, 0.713], ["Zn", 0.5218, 0.006, 0.6704], ["Zn", 0.9965, 0.5161, 0.886], ["Zn", 0.5474, 0.0245, 0.7526], ["O", 0.0303, 0.6526, 0.7349], ["Hf", 0.9952, 0.3386, 0.9358], ["O", 0.5085, 0.3414, 0.6855], ["Hf", 0.5125, 0.6947, 0.6565], ["O", 0.6908, 0.1787, 0.6852], ["Zn", 0.6657, 0.8445, 0.7137], ["O", 0.9494, 0.6586, 0.865], ["Hf", 0.6603, 0.6928, 0.9382], ["Zn", 0.3416, 0.3167, 0.6559], ["Zn", 0.8466, 0.1583, 0.7081], ["Zn", 0.7983, 0.4904, 0.9399], ["Zn", 0.5198, 0.1708, 0.9431], ["O", 0.8549, 0.19, 0.9637], ["O", 0.1643, 0.6446, 0.6872], ["O", 0.004, 0.998, 0.6302], ["Zn", 0.3433, 0.6022, 0.8938], ["O", 0.2057, 0.4952, 0.7444], ["O", 0.9486, 0.4776, 0.8034], ["O", 0.3436, 0.4086, 0.9035], ["O", 0.3304, 0.6484, 0.6308], ["Zn", 0.9338, 0.0305, 0.8299], ["O", 0.3419, 0.6882, 0.9649], ["Hf", 0.2258, 0.8172, 0.7176], ["O", 0.2463, 0.8698, 0.8529], ["O", 0.2216, 0.1615, 0.7834], ["Zn", 0.4738, 0.8522, 0.9376], ["O", 0.2238, 0.652, 0.8008], ["O", 0.6716, 0.1298, 0.7874], ["O", 0.1686, 0.0427, 0.9028], ["O", 0.5106, 0.1732, 0.7351], ["O", 0.1646, 0.3458, 0.9638], ["O", 0.6718, 0.5005, 0.7314], ["O", 0.5023, 0.5027, 0.6305], ["O", 0.3406, 0.2313, 0.8588], ["Zn", 0.8247, 0.325, 0.7777], ["Zn", 0.3527, 0.1541, 0.7068], ["Zn", 0.9981, 0.6631, 0.6569], ["O", 0.8626, 0.3928, 0.9139], ["Zn", 0.5833, 0.7062, 0.8338], ["O", 0.0204, 0.1522, 0.7328], ["O", 0.3554, 0.3282, 0.7359], ["O", 0.0737, 0.2272, 0.8404], ["O", 0.5141, 0.6644, 0.7379], ["O", 0.5197, 0.7225, 0.9161], ["Zn", 0.33, 0.2671, 0.8182], ["Hf", 0.7991, 0.7077, 0.8749], ["Hf", 0.5005, 0.3943, 0.8842], ["O", 0.1019, 0.5222, 0.8522], ["O", 0.4252, 0.6937, 0.8563], ["O", 0.5129, 0.0113, 0.9642], ["O", 0.6745, 0.3407, 0.6299], ["O", 0.8165, 0.6564, 0.9635], ["O", 0.1616, 0.9544, 0.7358], ["O", 0.8258, 0.493, 0.6812], ["Zn", 0.8606, 0.6606, 0.7159], ["O", 0.8661, 0.996, 0.6831], ["O", 0.1534, 0.8213, 0.6311], ["Zn", 0.2141, 0.994, 0.6541], ["O", 0.0124, 0.4992, 0.6316], ["Zn", 0.0425, 0.4763, 0.7201], ["Zn", 0.8333, 0.0793, 0.7721], ["Zn", 0.1796, 0.9959, 0.9431], ["O", 0.2884, 0.4419, 0.7957], ["O", 0.004, 0.5056, 0.9651], ["O", 0.8454, 0.341, 0.7353], ["O", 0.3498, 0.5008, 0.6788]]}, "structure_after_r2scan": {"lattice_angstrom": [[9.228, 5.328, 0.0], [-9.228, 5.328, 0.0], [0.0, 0.0, 46.079]], "sites_fractional": [["Si", 0.0001, 0.4966, 0.595], ["Si", 0.1639, 0.829, 0.5956], ["Si", 0.0001, 0.997, 0.5943], ["Si", 0.1652, 0.3287, 0.5946], ["Si", 0.3307, 0.6616, 0.5947], ["Si", 0.3328, 0.1629, 0.5947], ["Si", 0.4991, 0.4961, 0.5942], ["Si", 0.6655, 0.8299, 0.5935], ["Si", 0.4976, 0.996, 0.5962], ["Si", 0.6653, 0.3299, 0.5947], ["Si", 0.8328, 0.6643, 0.5947], ["Si", 0.8319, 0.163, 0.5947], ["C", 0.1657, 0.6636, 0.5817], ["C", 0.331, 0.9959, 0.5817], ["C", 0.1661, 0.1642, 0.5811], ["C", 0.3319, 0.4961, 0.5813], ["C", 0.4977, 0.829, 0.5815], ["C", 0.4992, 0.3305, 0.5812], ["C", 0.6661, 0.6631, 0.5809], ["C", 0.8326, 0.9971, 0.5811], ["C", 0.6653, 0.1634, 0.5816], ["C", 0.8341, 0.4982, 0.5817], ["C", 0.9987, 0.8302, 0.5811], ["C", 0.9997, 0.3309, 0.5813], ["Si", 0.1666, 0.6663, 0.5403], ["Si", 0.3327, 0.9991, 0.5406], ["Si", 0.1665, 0.1663, 0.5401], ["Si", 0.333, 0.4992, 0.5401], ["Si", 0.4992, 0.8325, 0.5403], ["Si", 0.4998, 0.3326, 0.5402], ["Si", 0.6667, 0.6658, 0.54], ["Si", 0.8331, 0.9996, 0.5401], ["Si", 0.6662, 0.1659, 0.5405], ["Si", 0.8338, 0.4999, 0.5403], ["Si", 0.9998, 0.8328, 0.5402], ["Si", 1.0, 0.3331, 0.5402], ["C", 0.1667, 0.5, 0.5265], ["C", 0.3333, 0.8333, 0.5265], ["C", 0.1667, 1.0, 0.5265], ["C", 0.3333, 0.3333, 0.5265], ["C", 0.5, 0.6667, 0.5265], ["C", 0.5, 0.1667, 0.5265], ["C", 0.6667, 0.5, 0.5265], ["C", 0.8333, 0.8333, 0.5265], ["C", 0.6667, 1.0, 0.5265], ["C", 0.8333, 0.3333, 0.5265], ["C", 0.0, 0.6667, 0.5265], ["C", 0.0, 0.1667, 0.5265], ["Si", 0.1667, 0.5, 0.4854], ["Si", 0.3333, 0.8333, 0.4854], ["Si", 0.1667, 1.0, 0.4854], ["Si", 0.3333, 0.3333, 0.4854], ["Si", 0.5, 0.6667, 0.4854], ["Si", 0.5, 0.1667, 0.4854], ["Si", 0.6667, 0.5, 0.4854], ["Si", 0.8333, 0.8333, 0.4854], ["Si", 0.6667, 1.0, 0.4854], ["Si", 0.8333, 0.3333, 0.4854], ["Si", 0.0, 0.6667, 0.4854], ["Si", 0.0, 0.1667, 0.4854], ["C", 0.1667, 0.6667, 0.4717], ["C", 0.3333, 0.0, 0.4717], ["C", 0.1667, 0.1667, 0.4717], ["C", 0.3333, 0.5, 0.4717], ["C", 0.5, 0.8333, 0.4717], ["C", 0.5, 0.3333, 0.4717], ["C", 0.6667, 0.6667, 0.4717], ["C", 0.8333, 0.0, 0.4717], ["C", 0.6667, 0.1667, 0.4717], ["C", 0.8333, 0.5, 0.4717], ["C", 0.0, 0.8333, 0.4717], ["C", 0.0, 0.3333, 0.4717], ["Si", 0.1667, 0.6667, 0.4308], ["Si", 0.3333, 0.0, 0.4308], ["Si", 0.1667, 0.1667, 0.4308], ["Si", 0.3333, 0.5, 0.4308], ["Si", 0.5, 0.8333, 0.4308], ["Si", 0.5, 0.3333, 0.4308], ["Si", 0.6667, 0.6667, 0.4308], ["Si", 0.8333, 0.0, 0.4308], ["Si", 0.6667, 0.1667, 0.4308], ["Si", 0.8333, 0.5, 0.4308], ["Si", 0.0, 0.8333, 0.4308], ["Si", 0.0, 0.3333, 0.4308], ["C", 1.0, 0.5, 0.4173], ["C", 0.1667, 0.8333, 0.4173], ["C", 0.0, 0.0, 0.4173], ["C", 0.1667, 0.3333, 0.4173], ["C", 0.3333, 0.6667, 0.4173], ["C", 0.3333, 0.1667, 0.4173], ["C", 0.5, 0.5, 0.4173], ["C", 0.6667, 0.8333, 0.4173], ["C", 0.5, 1.0, 0.4173], ["C", 0.6667, 0.3333, 0.4173], ["C", 0.8333, 0.6667, 0.4173], ["C", 0.8333, 0.1667, 0.4173], ["Si", 1.0, 0.5, 0.3762], ["Si", 0.1667, 0.8333, 0.3762], ["Si", 0.0, 0.0, 0.3762], ["Si", 0.1667, 0.3333, 0.3762], ["Si", 0.3333, 0.6667, 0.3762], ["Si", 0.3333, 0.1667, 0.3762], ["Si", 0.5, 0.5, 0.3762], ["Si", 0.6667, 0.8333, 0.3762], ["Si", 0.5, 1.0, 0.3762], ["Si", 0.6667, 0.3333, 0.3762], ["Si", 0.8333, 0.6667, 0.3762], ["Si", 0.8333, 0.1667, 0.3762], ["C", 0.1667, 0.6667, 0.3625], ["C", 0.3333, 0.0, 0.3625], ["C", 0.1667, 0.1667, 0.3625], ["C", 0.3333, 0.5, 0.3625], ["C", 0.5, 0.8333, 0.3625], ["C", 0.5, 0.3333, 0.3625], ["C", 0.6667, 0.6667, 0.3625], ["C", 0.8333, 0.0, 0.3625], ["C", 0.6667, 0.1667, 0.3625], ["C", 0.8333, 0.5, 0.3625], ["C", 0.0, 0.8333, 0.3625], ["C", 0.0, 0.3333, 0.3625], ["H", 0.1667, 0.6667, 0.3392], ["H", 0.3333, 0.0, 0.3392], ["H", 0.1667, 0.1667, 0.3392], ["H", 0.3333, 0.5, 0.3392], ["H", 0.5, 0.8333, 0.3392], ["H", 0.5, 0.3333, 0.3392], ["H", 0.6667, 0.6667, 0.3392], ["H", 0.8333, 0.0, 0.3392], ["H", 0.6667, 0.1667, 0.3392], ["H", 0.8333, 0.5, 0.3392], ["H", 0.0, 0.8333, 0.3392], ["H", 0.0, 0.3333, 0.3392], ["Si", 0.9997, 0.5016, 0.001], ["Si", 0.1662, 0.8333, 0.9997], ["Si", 0.0003, 0.0021, 0.9986], ["Si", 0.165, 0.3372, 0.0001], ["Si", 0.3358, 0.6717, 1.0], ["Si", 0.3341, 0.1709, 0.9999], ["Si", 0.5012, 0.5038, 0.0003], ["Si", 0.6691, 0.8384, 0.0009], ["Si", 0.5022, 0.0027, 0.9996], ["Si", 0.6668, 0.335, 0.0005], ["Si", 0.8318, 0.6667, 0.9994], ["Si", 0.835, 0.1707, 0.9994], ["C", 0.1672, 0.6686, 0.0137], ["C", 0.3336, 0.0025, 0.0126], ["C", 0.1667, 0.1696, 0.0128], ["C", 0.3338, 0.5027, 0.0132], ["C", 0.5017, 0.8371, 0.0138], ["C", 0.5001, 0.336, 0.0136], ["C", 0.6675, 0.6695, 0.0137], ["C", 0.8362, 0.0044, 0.0131], ["C", 0.6675, 0.1685, 0.0134], ["C", 0.8332, 0.5019, 0.0137], ["C", 0.9996, 0.8346, 0.0126], ["C", 0.0, 0.3357, 0.0141], ["Si", 0.1667, 0.667, 0.0546], ["Si", 0.3333, 0.0004, 0.0542], ["Si", 0.1665, 0.167, 0.0542], ["Si", 0.3333, 0.5004, 0.0544], ["Si", 0.5003, 0.8341, 0.0546], ["Si", 0.4997, 0.3336, 0.0546], ["Si", 0.6668, 0.6669, 0.0546], ["Si", 0.8342, 0.001, 0.0543], ["Si", 0.6669, 0.1667, 0.0544], ["Si", 0.8332, 0.5003, 0.0546], ["Si", 0.9996, 0.8333, 0.0541], ["Si", 0.9999, 0.3335, 0.0548], ["C", 0.1667, 0.5, 0.0682], ["C", 0.3333, 0.8333, 0.0682], ["C", 0.1667, 1.0, 0.0682], ["C", 0.3333, 0.3333, 0.0682], ["C", 0.5, 0.6667, 0.0682], ["C", 0.5, 0.1667, 0.0682], ["C", 0.6667, 0.5, 0.0682], ["C", 0.8333, 0.8333, 0.0682], ["C", 0.6667, 1.0, 0.0682], ["C", 0.8333, 0.3333, 0.0682], ["C", 0.0, 0.6667, 0.0682], ["C", 0.0, 0.1667, 0.0682], ["Si", 0.1667, 0.5, 0.1093], ["Si", 0.3333, 0.8333, 0.1093], ["Si", 0.1667, 1.0, 0.1093], ["Si", 0.3333, 0.3333, 0.1093], ["Si", 0.5, 0.6667, 0.1093], ["Si", 0.5, 0.1667, 0.1093], ["Si", 0.6667, 0.5, 0.1093], ["Si", 0.8333, 0.8333, 0.1093], ["Si", 0.6667, 1.0, 0.1093], ["Si", 0.8333, 0.3333, 0.1093], ["Si", 0.0, 0.6667, 0.1093], ["Si", 0.0, 0.1667, 0.1093], ["C", 0.1667, 0.6667, 0.123], ["C", 0.3333, 0.0, 0.123], ["C", 0.1667, 0.1667, 0.123], ["C", 0.3333, 0.5, 0.123], ["C", 0.5, 0.8333, 0.123], ["C", 0.5, 0.3333, 0.123], ["C", 0.6667, 0.6667, 0.123], ["C", 0.8333, 0.0, 0.123], ["C", 0.6667, 0.1667, 0.123], ["C", 0.8333, 0.5, 0.123], ["C", 0.0, 0.8333, 0.123], ["C", 0.0, 0.3333, 0.123], ["Si", 0.1667, 0.6667, 0.1639], ["Si", 0.3333, 0.0, 0.1639], ["Si", 0.1667, 0.1667, 0.1639], ["Si", 0.3333, 0.5, 0.1639], ["Si", 0.5, 0.8333, 0.1639], ["Si", 0.5, 0.3333, 0.1639], ["Si", 0.6667, 0.6667, 0.1639], ["Si", 0.8333, 0.0, 0.1639], ["Si", 0.6667, 0.1667, 0.1639], ["Si", 0.8333, 0.5, 0.1639], ["Si", 0.0, 0.8333, 0.1639], ["Si", 0.0, 0.3333, 0.1639], ["C", 1.0, 0.5, 0.1775], ["C", 0.1667, 0.8333, 0.1775], ["C", 0.0, 0.0, 0.1775], ["C", 0.1667, 0.3333, 0.1775], ["C", 0.3333, 0.6667, 0.1775], ["C", 0.3333, 0.1667, 0.1775], ["C", 0.5, 0.5, 0.1775], ["C", 0.6667, 0.8333, 0.1775], ["C", 0.5, 1.0, 0.1775], ["C", 0.6667, 0.3333, 0.1775], ["C", 0.8333, 0.6667, 0.1775], ["C", 0.8333, 0.1667, 0.1775], ["Si", 1.0, 0.5, 0.2186], ["Si", 0.1667, 0.8333, 0.2186], ["Si", 0.0, 0.0, 0.2186], ["Si", 0.1667, 0.3333, 0.2186], ["Si", 0.3333, 0.6667, 0.2186], ["Si", 0.3333, 0.1667, 0.2186], ["Si", 0.5, 0.5, 0.2186], ["Si", 0.6667, 0.8333, 0.2186], ["Si", 0.5, 1.0, 0.2186], ["Si", 0.6667, 0.3333, 0.2186], ["Si", 0.8333, 0.6667, 0.2186], ["Si", 0.8333, 0.1667, 0.2186], ["C", 0.1667, 0.6667, 0.2323], ["C", 0.3333, 0.0, 0.2323], ["C", 0.1667, 0.1667, 0.2323], ["C", 0.3333, 0.5, 0.2323], ["C", 0.5, 0.8333, 0.2323], ["C", 0.5, 0.3333, 0.2323], ["C", 0.6667, 0.6667, 0.2323], ["C", 0.8333, 0.0, 0.2323], ["C", 0.6667, 0.1667, 0.2323], ["C", 0.8333, 0.5, 0.2323], ["C", 0.0, 0.8333, 0.2323], ["C", 0.0, 0.3333, 0.2323], ["H", 0.1667, 0.6667, 0.2555], ["H", 0.3333, 0.0, 0.2555], ["H", 0.1667, 0.1667, 0.2555], ["H", 0.3333, 0.5, 0.2555], ["H", 0.5, 0.8333, 0.2555], ["H", 0.5, 0.3333, 0.2555], ["H", 0.6667, 0.6667, 0.2555], ["H", 0.8333, 0.0, 0.2555], ["H", 0.6667, 0.1667, 0.2555], ["H", 0.8333, 0.5, 0.2555], ["H", 0.0, 0.8333, 0.2555], ["H", 0.0, 0.3333, 0.2555], ["O", 0.1732, 0.1134, 0.6827], ["O", 0.492, 0.2631, 0.8036], ["O", 0.3368, 0.178, 0.9632], ["Zn", 0.6633, 0.4872, 0.654], ["O", 0.5177, 0.0677, 0.8564], ["O", 0.3771, 0.901, 0.9063], ["Zn", 0.0138, 0.6117, 0.7764], ["Zn", 0.3275, 0.3524, 0.9454], ["O", 0.4912, 0.9863, 0.6305], ["Hf", 0.6721, 0.3193, 0.7099], ["Hf", 0.0858, 0.3964, 0.817], ["O", 0.6358, 0.6367, 0.6815], ["Hf", 0.1, 0.6987, 0.8334], ["O", 0.3242, 0.9597, 0.6881], ["O", 0.006, 0.7935, 0.6885], ["O", 0.6981, 0.9969, 0.7364], ["Zn", 0.5527, 0.1363, 0.8186], ["O", 0.4874, 0.2186, 0.9056], ["O", 0.5997, 0.544, 0.8549], ["O", 0.0109, 0.0024, 0.9631], ["Hf", 0.0061, 0.9694, 0.7098], ["O", 0.6631, 0.3341, 0.9651], ["O", 0.0315, 0.77, 0.8005], ["Hf", 0.157, 0.2773, 0.7593], ["O", 0.8406, 0.1659, 0.6301], ["O", 0.9975, 0.312, 0.6822], ["O", 0.1502, 0.5371, 0.9137], ["O", 0.9783, 0.247, 0.7841], ["O", 0.5031, 0.5087, 0.9642], ["Zn", 0.7979, 0.2942, 0.6524], ["O", 0.1661, 0.8286, 0.9636], ["Zn", 0.9507, 0.009, 0.9233], ["O", 0.7831, 0.8408, 0.8484], ["O", 0.3302, 0.1631, 0.6301], ["O", 0.5147, 0.8201, 0.6849], ["Zn", 0.8371, 0.8346, 0.6514], ["Zn", 0.1481, 0.2086, 0.8797], ["Zn", 0.9842, 0.1437, 0.6536], ["O", 0.6703, 0.5358, 0.9091], ["O", 0.8308, 0.6651, 0.6313], ["O", 0.6629, 0.8177, 0.6294], ["Zn", 0.0635, 0.9361, 0.7783], ["O", 0.878, 0.935, 0.7898], ["Hf", 0.1553, 0.4812, 0.6607], ["Hf", 0.3338, 0.0312, 0.8828], ["O", 0.1638, 0.3274, 0.6312], ["O", 0.6722, 0.8397, 0.9655], ["O", 0.822, 0.804, 0.7334], ["Hf", 0.3515, 0.6366, 0.7707], ["O", 0.5428, 0.7142, 0.7935], ["Zn", 0.7101, 0.7671, 0.7695], ["O", 0.346, 0.8079, 0.7478], ["Zn", 0.4252, 0.2291, 0.7657], ["O", 0.8256, 0.8179, 0.9107], ["Zn", 0.4601, 0.8739, 0.8655], ["Zn", 0.1705, 0.668, 0.9447], ["O", 0.0088, 0.1964, 0.9085], ["Hf", 0.4873, 0.4891, 0.7134], ["Zn", 0.51, 0.9903, 0.6705], ["Zn", 0.9857, 0.5041, 0.8855], ["Zn", 0.5292, 0.0025, 0.7512], ["O", 0.0147, 0.6339, 0.7365], ["Hf", 0.9892, 0.3309, 0.936], ["O", 0.4955, 0.327, 0.6857], ["Hf", 0.5031, 0.6815, 0.6564], ["O", 0.6806, 0.1652, 0.685], ["Zn", 0.6566, 0.8273, 0.713], ["O", 0.9415, 0.6509, 0.865], ["Hf", 0.6565, 0.6867, 0.9385], ["Zn", 0.3373, 0.3112, 0.6552], ["Zn", 0.836, 0.1455, 0.708], ["Zn", 0.7993, 0.489, 0.9405], ["Zn", 0.5191, 0.1717, 0.9437], ["O", 0.8495, 0.1857, 0.964], ["O", 0.1514, 0.6261, 0.6881], ["O", 0.0014, 0.9955, 0.63], ["Zn", 0.3345, 0.5921, 0.8948], ["O", 0.1919, 0.4756, 0.7444], ["O", 0.9259, 0.4501, 0.8034], ["O", 0.3351, 0.3993, 0.904], ["O", 0.3236, 0.6417, 0.6311], ["Zn", 0.9178, 0.0161, 0.829], ["O", 0.3385, 0.6839, 0.9648], ["Hf", 0.2027, 0.8019, 0.7169], ["O", 0.2353, 0.876, 0.8516], ["O", 0.2015, 0.1422, 0.7844], ["Zn", 0.4734, 0.8468, 0.9382], ["O", 0.2042, 0.6354, 0.8003], ["O", 0.6521, 0.1043, 0.7867], ["O", 0.1623, 0.031, 0.9041], ["O", 0.4988, 0.1583, 0.735], ["O", 0.16, 0.3433, 0.964], ["O", 0.6575, 0.4827, 0.7317], ["O", 0.499, 0.4979, 0.6304], ["O", 0.329, 0.2207, 0.8594], ["Zn", 0.806, 0.2992, 0.777], ["Zn", 0.341, 0.1409, 0.7069], ["Zn", 0.9922, 0.6569, 0.6566], ["O", 0.8554, 0.3848, 0.9142], ["Zn", 0.5679, 0.696, 0.8342], ["O", 0.0059, 0.1338, 0.7325], ["O", 0.3421, 0.3112, 0.7367], ["O", 0.0571, 0.2116, 0.8408], ["O", 0.5021, 0.6484, 0.7383], ["O", 0.516, 0.7151, 0.916], ["Zn", 0.3122, 0.2453, 0.8186], ["Hf", 0.7881, 0.6964, 0.8745], ["Hf", 0.4917, 0.3852, 0.8847], ["O", 0.0918, 0.5118, 0.8519], ["O", 0.4152, 0.6886, 0.8577], ["O", 0.5065, 0.0071, 0.9637], ["O", 0.6697, 0.3372, 0.63], ["O", 0.8149, 0.6545, 0.9636], ["O", 0.1481, 0.9424, 0.7374], ["O", 0.8143, 0.4808, 0.6816], ["Zn", 0.8473, 0.6423, 0.7163], ["O", 0.8566, 0.9752, 0.6821], ["O", 0.1491, 0.8166, 0.6311], ["Zn", 0.2139, 0.9894, 0.6538], ["O", 0.0073, 0.4951, 0.6317], ["Zn", 0.0313, 0.4638, 0.7204], ["Zn", 0.8152, 0.0569, 0.7712], ["Zn", 0.1762, 0.9936, 0.9447], ["O", 0.2687, 0.4248, 0.7957], ["O", 0.9985, 0.5005, 0.9652], ["O", 0.8334, 0.3233, 0.7347], ["O", 0.3393, 0.4872, 0.6788]]}, "definitions": "The barrier for holes is the channel's valence edge less the insulator's, and that for electrons is the insulator's conduction edge less the channel's. By our own rule, the glass's valence edge passes over one filled level for every 20 anions, which in oxides usually puts it 0.2 to 0.7 eV under the highest, and with nitrogen can put it further. Its conduction edge passes over up to as many empty levels that are spread over fewer than ten atoms.", "run_times": ["r²SCAN and HSE06 on the channel's crystal (8 atoms): 8 s on 16 vCPUs (Intel Xeon).", "melt, quench and vibrations of the glass with PET-MAD, 6 runs (122 atoms): 1,444 to 3,245 s each on 4 vCPUs (AMD EPYC, Intel Xeon).", "r²SCAN relaxation of the glass in the DFT code, 6 runs (122 atoms): 225 to 778 s each on 16 vCPUs (Intel Xeon).", "levels of the glass in the DFT code, once with HSE06 and twice with dielectric-dependent PBE0, 6 runs (122 atoms): 836 to 1,852 s each on 16 vCPUs (Intel Xeon).", "melt and quench of the insulator on the channel with PET-MAD, 10 runs (295 atoms): 1,008 to 1,310 s each on 16 vCPUs (AMD EPYC, Intel Xeon).", "r²SCAN relaxation of the stack in the DFT code, 10 runs (391 atoms): 294 to 875 s each on 16 vCPUs (Intel Xeon)."]}